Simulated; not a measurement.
{"formula": "CsTbZnS3", "space_group": "Cmcm", "property": "refractive index and optical absorption", "method": {"name": "r²SCAN+rVV10 by independent particles, moved to HSE06's gap, without excitons, local fields, phonons or spin–orbit coupling", "program": "our DFT code", "known_error": "We have no test with 4f electrons held in the core, and in our tests on 54 other crystals with direct gaps over 1.2 eV, it missed the refractive index measured below the gap by 3% on average."}, "notes": ["The 4f electrons of Tb are held in the core, so every transition from or to them is missing, and the real crystal can absorb light below these onsets.", "The onsets share the error of HSE06's gap. In our tests on six semiconductors with 4f electrons in the core, HSE06's gap was narrower than the measured one, mostly an edge of absorption, by 0.35 eV on average and by up to 0.6.", "Coordinates of k are in the reciprocal axes of the conventional cell.", "The remaining notes are on the crystal's structure and ground state.", "Tb is calculated as trivalent, with its 4f electrons held in the core, so their moment and levels are left out. Its PAW file is pslibrary's, regenerated with an added f projector that was set by agreement with VASP.", "The gap in r²SCAN+rVV10 is usually too narrow, but the 4f levels that are left out, above all Pr's and Tb's, can really lie inside a wide gap, and make the real one narrower still."], "values": {"refractive_index_at_long_wavelengths": 2.17, "electronic_permittivity": 4.7, "refractive_index_at_589_nm": 2.26, "refractive_index_at_589_nm_by_polarisation": {"along a": 2.29, "along b": 2.18, "along c": 2.3}, "birefringence_at_long_wavelengths": 0.1, "birefringence_at_589_nm": 0.119, "abbe_number": 18, "onset_of_direct_absorption_at_1_per_μm_eV": 3.67, "onset_above_band_gap_eV": 0.1, "onset_of_direct_absorption_at_10_per_μm_eV": 4.29, "direct_absorption_at_589_nm_per_μm": 0, "efficiency_of_an_ideal_solar_cell_0.5_μm_thick_by_direct_absorption_percent": 0.6}, "structure": {"cell": {"a": 3.998, "b": 15.266, "c": 10.55}, "sites": [["Cs", "4c", 0, 0.2612, 0.25], ["Tb", "4a", 0, 0, 0], ["Zn", "4c", 0, 0.5413, 0.25], ["S", "4c", 0, 0.9498, 0.25], ["S", "8f", 0, 0.3836, 0.5611]], "relaxed_in": "r²SCAN+rVV10", "starting_structure": "a calculated one, made by putting other elements into a structure from the Materials Project or the Crystallography Open Database and relaxing it with the learned potential PET-OMat"}, "ground_state": {"method": "r²SCAN+rVV10", "program": "our DFT code", "energy_above_hull_meV_per_atom": 0, "magnetic_order_without_4f_moments": "none"}, "notes_on_the_results": {"notes": ["Every transition is moved up by 0.61 eV, which makes the least direct gap 3.64 eV, as in HSE06. The band gap in HSE06 is 3.56 eV, and without phonons nothing is absorbed between the two.", "The transition across r²SCAN+rVV10's least direct gap, at the zone-boundary point k = (0, 1, 0), is weak: its Kane energy 2|p|²/m is 0.74 eV, as a mean over polarisations (2.2 along a, 0.00 along b and 0.00 along c). The first transition at that point whose mean Kane energy is 1 eV or more lies 0.71 eV higher.", "Some polarisation reaches 1 per μm at 3.64 eV, and at 3.85 eV all of them do, a spread of 0.21 eV. By axis, it is first reached at 3.64 eV along a, 3.85 eV along b and 3.81 eV along c.", "Up to 11 eV, the mean ε₂, smoothed by 0.1 eV, has peaks of 6.5 at 5.1 eV, 6.5 at 5.9 eV and 7.0 at 7.3 eV."]}, "run_times": {"this_property": ["Our DFT code, HSE06 single point with band energies (12 atoms, 48 k-points, bands at 2 k-points): 3.1 min on 16 vCPUs (Intel Xeon).", "Our DFT code, r²SCAN+rVV10 single point with independent-particle optics (12 atoms, 81 k-points, 118 bands, k·p interpolation between the k-points): 2.0 min on 4 vCPUs (Intel Xeon).", "Our DFT code, r²SCAN+rVV10 single point with independent-particle optics (12 atoms, 81 k-points, 1 k-point for the optics, 36 empty bands): 58 s on 4 vCPUs (Intel Xeon).", "Together these used 62 vCPU-minutes."]}}